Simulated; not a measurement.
{"formula": "Ba2Tb2Mn4O11", "space_group": "Ibam", "property": "Bader charges", "method": {"name": "r²SCAN+U (U = 1.7 eV on Mn), with Bader's analysis of the density", "program": "our DFT code", "known_error": "In our tests on ten compounds of lanthanides with 4f in the core, our DFT code's charge on the lanthanide was 0.03 to 0.08 e higher than VASP's, and no other element's differed by more."}, "notes": ["Sites are numbered by element in the order of the structure's list, and are given only where an element's atoms differ by 0.05 e or more.", "A Bader charge is not an oxidation state: in a salt it's usually smaller, and in an alloy it also counts how the atoms share the space.", "Our own script averages the atoms' charges, and gives any maximum of the density on a bond between two like atoms of a non-metal or metalloid to those atoms.", "The remaining notes are on the crystal's structure and ground state.", "Tb is calculated as trivalent, with its 4f electrons held in the core, so their moment and levels are left out. Its PAW file is pslibrary's, regenerated with an added f projector that was set by agreement with VASP.", "Tb's filled 4f level can really lie above the anions' bands, and narrow the gap greatly.", "In our tests on oxides, the gap in r²SCAN with a U missed measured ones by 0.5 eV on average, and was about as often too wide as too narrow.", "r²SCAN+U can choose the wrong magnetic order, or give one to a crystal that really has none."], "values": {"mean_charges_e": {"Ba": 1.56, "Tb": 2.2, "Mn": 1.77, "O": -1.33}, "charges_of_unlike_sites_e": {"Mn1": 1.8, "Mn2": 1.74}, "mean_basin_volumes_Å3": {"Ba": 21.2, "Tb": 13.5, "Mn": 8.3, "O": 12.2}}, "structure": {"cell": {"a": 8.189, "b": 15.297, "c": 7.551}, "sites": [["Ba", "8j", 0.2482, 0.2481, 0], ["Tb", "8j", 0.2243, 0.9948, 0], ["Mn", "8g", 0, 0.1248, 0.25], ["Mn", "8g", 0, 0.3881, 0.25], ["O", "4a", 0, 0, 0.25], ["O", "8g", 0, 0.2481, 0.25], ["O", "8j", 0.0276, 0.8837, 0], ["O", "8j", 0.0432, 0.4062, 0], ["O", "16k", 0.2294, 0.4007, 0.2825]], "relaxed_in": "r²SCAN+U (U = 1.7 eV on Mn)", "starting_structure": "a calculated one from the Materials Project"}, "ground_state": {"method": "r²SCAN+U", "program": "our DFT code", "energy_above_hull_meV_per_atom": 3, "magnetic_order_without_4f_moments": "antiferromagnetic"}, "run_times": {"this_property": ["Our DFT code, r²SCAN+U single point with Bader charges (38 atoms, 96 k-points, spin-polarised): 90 s on 16 vCPUs (AMD EPYC)."]}}